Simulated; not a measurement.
{"material": "Re(0001) on Mo₂C(101) (ζ-Fe₂N structure)", "family": "metal films on conducting carbides and nitrides", "design": {"metal": "Re(0001)", "substrate": "Mo2C(101)"}, "interface": "Re(0001) on Mo₂C(101) (ζ-Fe₂N structure)", "metal_structure": "hcp", "model": "A clean film on a clean face, at 0 K. It is strained to a common cell with at least six of its atoms to a layer, and never to a smaller one or a multiple of that, even where the two lattices match, so it usually meets the face at many different sites. The work of adhesion is the work to part them, or twice the metal's surface energy if that is less. The contact angle follows from it by the Young–Dupré equation.", "method": "r²SCAN+rVV10 with PAW, in the DFT code. The learned potential PET-MAD searched for the face's reconstruction and the film's placing, and DFT relaxed the lowest that it found, with the ceramic's lower half held and the film's outer layers rigid. There is no dipole correction. The search had left different reconstructions on the slab's top and its underside, and the film was laid on each. The first is the top's, and the second is the underside's, copied to the top. The work is counted from the more stable interface, which is the first, to the lower of the two bare slabs and of the two free films. The structures, the distances and the work before the sides relax are that interface's. The ceramic's surface energy is that of a slab with the lower of those two reconstructions on both sides, by r²SCAN+rVV10, with its own PAW datasets and a smooth cutoff centred on 450 eV. The metal's surface energy is for the film's own strain, by r²SCAN+rVV10, with its own PAW datasets and a smooth cutoff centred on 420 eV. The crystal was strained in the plane as the film is, and its planes' spacing was relaxed. A slab of eight such planes, with one cell in the plane and so no room to reconstruct, was relaxed, and counted from that crystal. With no strain that method gives 3.17 J/m², against 3.21 at 450 eV in the DFT code. Each material's crystal and the ceramic's surface energy were calculated once beforehand, and aren't among this design's timed runs. The crystals are from the DFT code.", "check_against_measurements": {"summary": "The work of adhesion was compared with published wetting, mostly read at second hand (Samsonov 1980, Xiao 1996, Nicholas 1998, Frage 2002, and others). Nearly all is of liquid drops, whose works were divided by 0.78, the median ratio of the liquids' measured tensions to the calculated surface energies. Only six pairs on these crystals were scored, too few for a verdict. Changes between Ag, Cu, Co and Ni on TiN were 0.89 J/m² off, against 1.68 for predicting none. The one change of substrate was 2.7 J/m² off, against a single doubtful angle for Co on ZrN, so the least change is supported only for a change of metal. On TiN and TiC, Ag, Cu, Co and Sn came out 0.5 to 1.2 J/m² too high. Pairs that reacted in the laboratory or were disputed were left out, though some are allowed here, such as Co on TiC. The angle was not scored, and the height is unchecked. Those six are all on the rock salt structure. Two that were found later, Cu on Mo₂C and Ag on Ti₂SnC, were missed by 0.1 and 0.2 J/m². The second was calculated to wet fully, so its value is just twice silver's surface energy. The other structures are unchecked, as are films of Sb, Bi and compounds.", "properties": {"work of adhesion": {"bar": "missed, with an error in a change of 1.30 J/m² where at most 0.45 was allowed, on 4 independent changes where 8 were needed", "least_change_taken_as_resolved": "1.5 J/m²"}}}, "caution": "Some of these results are doubtful; see the notes after them.", "work_of_adhesion_J_per_m2": 4.35, "work_to_part_J_per_m2": 4.35, "work_to_part_before_sides_relax_J_per_m2": 6.51, "work_to_part_by_PET_MAD_J_per_m2": null, "given_back_as_sides_relax_J_per_m2": null, "contact_angle_degrees": 67, "metal_surface_energy_J_per_m2": 3.12, "ceramic_surface_energy_mean_of_both_faces_J_per_m2": 3.02, "first_layer_above_highest_ceramic_atom_angstrom": 1.94, "first_layer_to_nearest_ceramic_atom": {"Re–Mo": {"least_angstrom": 2.51, "mean_angstrom": 2.7, "film_atoms": 14, "film_atoms_near_the_least": 13, "near_means_within_angstrom": 0.35}, "Re–C": {"least_angstrom": 2.08, "mean_angstrom": 2.85, "film_atoms": 14, "film_atoms_near_the_least": 6, "near_means_within_angstrom": 0.35}}, "in_the_top_angstrom_of_a_cell_of_the_bare_face": "2 C and 4 Mo, for the reconstruction under the film", "area_angstrom2": 84.8, "film_principal_strains": [-0.0361, -0.0423], "angle_as_laid_between_film_shortest_in_plane_bond_and_face_shortest_repeat_degrees": 11.0, "k_mesh": [4, 2, 1], "crystals": ["Mo₂C is indexed in Pbcn, with a = 4.718 Å, b = 6.040 Å, c = 5.197 Å, as DFT relaxed it. It started from the Materials Project's entry mp-1552, which PET-MAD relaxed first."], "structure_relaxed_by_PET_MAD": {"cell_angstrom": [[-7.02, 0.0, 0.0], [0.0, -12.08, 0.0], [0.0, 0.0, 29.056]], "elements": ["Mo", "Mo", "Mo", "Mo", "C", "C", "C", "C", "Mo", "Mo", "Mo", "Mo", "Mo", "Mo", "Mo", "Mo", "C", "C", "C", "C", "Mo", "Mo", "Mo", "Mo", "Mo", "Mo", "Mo", "Mo", "C", "C", "C", "C", "Mo", "Mo", "Mo", "Mo", "Mo", "Mo", "Mo", "Mo", "C", "C", "C", "C", "Mo", "Mo", "Mo", "Mo", "Mo", "Mo", "Mo", "Mo", "C", "C", "C", "C", "Mo", "Mo", "Mo", "Mo", "Mo", "Mo", "Mo", "Mo", "C", "C", "C", "C", "Mo", "Mo", "Mo", "Mo", "Re", "Re", "Re", "Re", "Re", "Re", "Re", "Re", "Re", "Re", "Re", "Re", "Re", "Re", "Re", "Re", "Re", "Re", "Re", "Re", "Re", "Re", "Re", "Re", "Re", "Re", "Re", "Re", "Re", "Re", "Re", "Re", "Re", "Re", "Re", "Re", "Re", "Re", "Re", "Re", "Re", "Re", "Re", "Re", "Re", "Re", "Re", "Re", "Re", "Re", "Re", "Re", "Re", "Re", "Re", "Re"], "positions_angstrom": [[-6.094, -2.262, 5.5], [-6.094, -8.302, 5.5], [-6.236, -5.281, 5.655], [-6.236, -11.321, 5.655], [-1.283, -5.338, 5.688], [-1.283, -11.378, 5.688], [-4.729, -3.767, 5.515], [-4.729, -9.807, 5.515], [-3.352, -5.283, 6.053], [-3.352, -11.323, 6.053], [-3.399, -2.264, 6.266], [-3.399, -8.304, 6.266], [-1.224, -3.729, 7.119], [-1.224, -9.769, 7.119], [-1.192, -0.7, 7.238], [-1.192, -6.74, 7.238], [-4.725, -0.741, 5.513], [-4.725, -6.781, 5.513], [-6.771, -2.256, 7.381], [-6.771, -8.296, 7.381], [-5.303, -0.73, 7.677], [-5.303, -6.77, 7.677], [-5.309, -3.798, 7.677], [-5.309, -9.838, 7.677], [-3.107, -2.226, 8.815], [-3.107, -8.266, 8.815], [-3.076, -5.324, 8.804], [-3.076, -11.364, 8.804], [-5.149, -5.301, 9.147], [-5.149, -11.341, 9.147], [-1.639, -3.759, 9.147], [-1.639, -9.799, 9.147], [-0.207, -5.304, 9.407], [-0.207, -11.344, 9.407], [-0.174, -2.284, 9.443], [-0.174, -8.324, 9.443], [-4.997, -3.756, 10.604], [-4.977, -9.773, 10.563], [-4.968, -0.717, 10.645], [-4.982, -6.773, 10.635], [-0.056, -0.747, 10.877], [-0.061, -6.799, 10.883], [-3.56, -2.268, 10.915], [-3.543, -8.293, 10.945], [-2.134, -0.744, 11.175], [-2.138, -6.763, 11.182], [-2.124, -3.771, 11.185], [-2.09, -9.803, 11.18], [-6.92, -2.262, 12.341], [-6.946, -8.368, 12.278], [-6.946, -5.307, 12.346], [-6.935, -11.328, 12.353], [-1.99, -5.285, 12.697], [-1.979, -11.29, 12.665], [-5.492, -3.781, 12.638], [-5.403, -9.834, 12.558], [-4.058, -5.303, 12.97], [-4.048, -11.424, 12.904], [-4.045, -2.298, 12.984], [-3.929, -8.334, 13.021], [-1.936, -3.672, 14.108], [-1.744, -9.856, 14.254], [-1.8, -0.705, 14.129], [-1.733, -6.643, 14.301], [-3.83, -0.776, 14.535], [-3.823, -6.897, 14.561], [-0.37, -2.21, 14.367], [-0.426, -8.331, 14.356], [-5.906, -0.654, 14.598], [-5.924, -6.884, 14.374], [-6.205, -3.944, 14.618], [-5.954, -9.817, 14.532], [-8.665, -4.403, 16.688], [-5.778, -3.629, 17.092], [-10.757, -2.509, 15.782], [-9.299, -6.922, 17.009], [-6.695, -6.006, 16.659], [-10.993, -5.256, 15.808], [-9.676, -9.574, 16.829], [-7.294, -8.568, 16.486], [-11.645, -7.921, 16.512], [-10.147, -12.112, 16.489], [-7.609, -11.331, 16.421], [-5.157, -10.482, 16.867], [-7.907, -14.046, 16.374], [-5.576, -13.086, 17.102], [-9.574, -5.469, 19.111], [-7.088, -4.676, 19.13], [-11.509, -3.763, 19.205], [-10.127, -8.126, 19.133], [-7.556, -7.231, 19.012], [-5.017, -6.304, 18.664], [-10.58, -10.72, 19.076], [-8.068, -9.819, 18.93], [-5.58, -8.902, 18.944], [-11.012, -13.282, 19.089], [-8.574, -12.421, 18.679], [-6.118, -11.525, 19.116], [-9.063, -2.915, 18.806], [-6.635, -14.15, 19.152], [-8.577, -4.355, 21.331], [-6.07, -3.492, 21.331], [-10.582, -2.629, 21.331], [-9.078, -6.943, 21.331], [-6.571, -6.08, 21.331], [-11.084, -5.218, 21.331], [-9.579, -9.532, 21.331], [-7.072, -8.669, 21.331], [-11.585, -7.806, 21.331], [-10.081, -12.12, 21.331], [-7.574, -11.258, 21.331], [-5.067, -10.395, 21.331], [-8.075, -13.846, 21.331], [-5.568, -12.983, 21.331], [-9.579, -5.505, 23.556], [-7.072, -4.642, 23.556], [-11.585, -3.78, 23.556], [-10.081, -8.094, 23.556], [-7.574, -7.231, 23.556], [-5.067, -6.368, 23.556], [-10.582, -10.682, 23.556], [-8.075, -9.82, 23.556], [-5.568, -8.957, 23.556], [-11.084, -13.271, 23.556], [-8.577, -12.408, 23.556], [-6.07, -11.545, 23.556], [-9.078, -2.917, 23.556], [-6.571, -14.134, 23.556]]}, "structure_relaxed_by_DFT": {"cell_angstrom": [[-7.02, 0.0, 0.0], [0.0, -12.08, 0.0], [0.0, 0.0, 29.056]], "elements": ["Mo", "Mo", "Mo", "Mo", "C", "C", "C", "C", "Mo", "Mo", "Mo", "Mo", "Mo", "Mo", "Mo", "Mo", "C", "C", "C", "C", "Mo", "Mo", "Mo", "Mo", "Mo", "Mo", "Mo", "Mo", "C", "C", "C", "C", "Mo", "Mo", "Mo", "Mo", "Mo", "Mo", "Mo", "Mo", "C", "C", "C", "C", "Mo", "Mo", "Mo", "Mo", "Mo", "Mo", "Mo", "Mo", "C", "C", "C", "C", "Mo", "Mo", "Mo", "Mo", "Mo", "Mo", "Mo", "Mo", "C", "C", "C", "C", "Mo", "Mo", "Mo", "Mo", "Re", "Re", "Re", "Re", "Re", "Re", "Re", "Re", "Re", "Re", "Re", "Re", "Re", "Re", "Re", "Re", "Re", "Re", "Re", "Re", "Re", "Re", "Re", "Re", "Re", "Re", "Re", "Re", "Re", "Re", "Re", "Re", "Re", "Re", "Re", "Re", "Re", "Re", "Re", "Re", "Re", "Re", "Re", "Re", "Re", "Re", "Re", "Re", "Re", "Re", "Re", "Re", "Re", "Re", "Re", "Re"], "positions_angstrom": [[-6.094, -2.262, 5.5], [-6.094, -8.302, 5.5], [-6.236, -5.281, 5.655], [-6.236, -11.321, 5.655], [-1.283, -5.338, 5.688], [-1.283, -11.378, 5.688], [-4.729, -3.767, 5.515], [-4.729, -9.807, 5.515], [-3.352, -5.283, 6.053], [-3.352, -11.323, 6.053], [-3.399, -2.264, 6.266], [-3.399, -8.304, 6.266], [-1.224, -3.729, 7.119], [-1.224, -9.769, 7.119], [-1.192, -0.7, 7.238], [-1.192, -6.74, 7.238], [-4.725, -0.741, 5.513], [-4.725, -6.781, 5.513], [-6.771, -2.256, 7.381], [-6.771, -8.296, 7.381], [-5.303, -0.73, 7.677], [-5.303, -6.77, 7.677], [-5.309, -3.798, 7.677], [-5.309, -9.838, 7.677], [-3.107, -2.226, 8.815], [-3.107, -8.266, 8.815], [-3.076, -5.324, 8.804], [-3.076, -11.364, 8.804], [-5.149, -5.301, 9.147], [-5.149, -11.341, 9.147], [-1.639, -3.759, 9.147], [-1.639, -9.799, 9.147], [-0.207, -5.304, 9.407], [-0.207, -11.344, 9.407], [-0.174, -2.284, 9.443], [-0.174, -8.324, 9.443], [-5.009, -3.744, 10.607], [-4.99, -9.758, 10.548], [-4.981, -0.722, 10.644], [-4.995, -6.753, 10.648], [-0.065, -0.741, 10.874], [-0.068, -6.792, 10.878], [-3.569, -2.265, 10.934], [-3.556, -8.287, 10.947], [-2.145, -0.739, 11.186], [-2.152, -6.757, 11.174], [-2.13, -3.764, 11.19], [-2.099, -9.802, 11.172], [-6.952, -2.262, 12.321], [-6.995, -8.377, 12.257], [-6.941, -5.293, 12.331], [-6.942, -11.334, 12.341], [-1.98, -5.296, 12.688], [-1.983, -11.283, 12.668], [-5.489, -3.756, 12.647], [-5.448, -9.81, 12.532], [-4.052, -5.297, 12.924], [-4.057, -11.401, 12.839], [-4.035, -2.273, 13.023], [-3.933, -8.37, 13.023], [-1.924, -3.686, 14.089], [-1.822, -9.786, 14.21], [-1.82, -0.685, 14.139], [-1.753, -6.649, 14.279], [-3.853, -0.701, 14.557], [-3.857, -6.842, 14.505], [-0.392, -2.199, 14.341], [-0.438, -8.331, 14.34], [-5.928, -0.622, 14.527], [-5.953, -6.847, 14.316], [-6.199, -3.878, 14.623], [-5.947, -9.812, 14.519], [-8.565, -4.412, 16.661], [-5.701, -3.636, 17.07], [-10.698, -2.503, 15.83], [-9.247, -6.916, 16.991], [-6.587, -6.051, 16.663], [-10.943, -5.216, 15.81], [-9.577, -9.625, 16.85], [-7.225, -8.554, 16.462], [-11.525, -7.946, 16.287], [-10.086, -12.157, 16.608], [-7.541, -11.316, 16.38], [-5.086, -10.455, 16.886], [-7.853, -14.03, 16.355], [-5.578, -13.073, 17.047], [-9.518, -5.496, 19.075], [-7.048, -4.701, 19.09], [-11.474, -3.802, 19.196], [-10.095, -8.152, 19.042], [-7.512, -7.256, 18.987], [-4.956, -6.299, 18.607], [-10.535, -10.771, 19.073], [-8.019, -9.829, 18.891], [-5.515, -8.906, 18.856], [-10.998, -13.344, 18.988], [-8.526, -12.429, 18.727], [-6.073, -11.538, 19.051], [-9.027, -2.945, 18.756], [-6.614, -14.174, 19.085], [-8.534, -4.387, 21.315], [-6.026, -3.524, 21.315], [-10.539, -2.661, 21.315], [-9.035, -6.975, 21.315], [-6.528, -6.112, 21.315], [-11.041, -5.25, 21.315], [-9.536, -9.564, 21.315], [-7.029, -8.701, 21.315], [-11.542, -7.838, 21.315], [-10.038, -12.152, 21.315], [-7.531, -11.289, 21.315], [-5.024, -10.427, 21.315], [-8.032, -13.878, 21.315], [-5.525, -13.015, 21.315], [-9.536, -5.537, 23.54], [-7.029, -4.674, 23.54], [-11.542, -3.811, 23.54], [-10.038, -8.126, 23.54], [-7.531, -7.263, 23.54], [-5.024, -6.4, 23.54], [-10.539, -10.714, 23.54], [-8.032, -9.851, 23.54], [-5.525, -8.988, 23.54], [-11.04, -13.303, 23.54], [-8.534, -12.44, 23.54], [-6.026, -11.577, 23.54], [-9.035, -2.948, 23.54], [-6.528, -14.166, 23.54]]}, "notes_on_the_results": {"warnings": ["The film lies on a reconstruction that, when bare, is 0.17 J/m² above the other. The work to part assumes that the face has time to rebuild as it's bared, and would be 4.52 J/m² if it hadn't. A film that is laid cold may stay on the lower reconstruction, where it takes 4.06 J/m² to part.", "The face's reconstructions come from short searches, so the film or the bare face may prefer yet another.", "To fit the cell, the film's area is reduced by over 5%. The metal's surface energy is that strained film's. The comparison with measurements used unstrained ones, so it doesn't test this one.", "The work to part, the contact angle and any cap on the work of adhesion are the strained film's too. A thick film or a drop would shed the strain, and its values would need a less strained cell."], "why_null": "work_to_part_by_PET_MAD_J_per_m2 and given_back_as_sides_relax_J_per_m2 weren't calculated for the slabs that give the work to part."}, "run_times": ["search of a film's placings with PET-MAD (128 atoms): 173 s on 16 vCPUs (AMD EPYC).", "r²SCAN+rVV10 relaxation of a slab, 5 runs (56 to 128 atoms): 65 to 885 s each on 16 vCPUs (AMD EPYC, Intel Xeon).", "r²SCAN+rVV10 single point of a bare slab, 2 runs (72 atoms): 47 to 54 s each on 16 vCPUs (Intel Xeon).", "r²SCAN+rVV10 single point of a bare film in the DFT code, 2 runs (56 atoms): 75 to 135 s each on 16 vCPUs (Intel Xeon).", "r²SCAN+rVV10 single point of a joined cell, 2 runs (128 atoms): 112 to 169 s each on 16 vCPUs (Intel Xeon).", "search of a film's placings with PET-MAD (128 atoms): 116 s on 16 vCPUs (Intel Xeon).", "r²SCAN+rVV10 relaxation of a joined cell (128 atoms): 595 s on 16 vCPUs (AMD EPYC).", "r²SCAN+rVV10 relaxation of a bare slab, 2 runs (72 atoms): 88 to 294 s each on 16 vCPUs (Intel Xeon).", "r²SCAN+rVV10 relaxation of a bare film in the DFT code, 2 runs (56 atoms): 283 to 626 s each on 16 vCPUs (AMD EPYC, Intel Xeon).", "r²SCAN+rVV10 relaxation of a metal's crystal and slab, 2 runs (8 atoms): 28 to 30 s each on 16 vCPUs (AMD EPYC)."]}